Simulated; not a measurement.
{"formula": "Si3N4", "crystal": "β-Si3N4", "space_group": "P6_3/m", "property": "how much a point defect lowers the lattice thermal conductivity", "of": {"defect": "a vacancy on N's site", "site": "2c (0.3333, 0.6667, 0.25)", "charge": 3, "unpaired_electrons": 0, "masses_amu": {"N": 14.0}, "1e20_per_cm3_as_percent_of_the_atoms": 0.1}, "method": {"programs": "VASP 6.6.1, with our own scripts for the relaxations and force constants", "steps": ["The defect was relaxed in r²SCAN from only 3 starting structures, and the lowest was kept, so a lower structure may have been missed. Its charge and spin were chosen to give a closed shell, and we haven't checked that this charge is the stable one at any Fermi level.", "The aim was to relax it in r²SCAN in supercells of 84 and 210 sites, and in HSE06 and PBEsol in 84, in a uniform background charge, and to take its force constants from moving the nearby atoms by ±0.02 Å, for its scattering of phonons. The runs have a cutoff of 420 eV and one k-point, away from Γ."], "sites_in_the_supercells": {"small": 84, "large": 210}}, "no_result": "Relaxed in r²SCAN, in the small supercell, its highest filled level lies only 0.02 eV below the lowest empty one of that spin. Its vibrations would then mix those levels, which force constants don't describe.", "structure": {"host": {"cell_in_Å": {"r²SCAN": {"a": 7.605, "c": 2.906}, "HSE06": {"a": 7.598, "c": 2.902}, "PBEsol": {"a": 7.626, "c": 2.911}}, "sites_in_r²SCAN": [["Si", "6h", 0.1754, 0.406, 0.25], ["N", "2c", 0.3333, 0.6667, 0.25], ["N", "6h", 0.3303, 0.299, 0.25]], "starting_structure": "a measured one from the Crystallography Open Database"}}, "notes": ["VASP prints its BRMIX warning once in a charged cell's first, rough run, since that starts from neutral atoms' density. That one is harmless."], "run_times": ["r²SCAN relaxation in VASP, 3 runs (83 atoms): 698 to 1,036 s each on 16 vCPUs (AMD EPYC, Intel Xeon)."]}